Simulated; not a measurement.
{"formula": "RbZr2(PO4)3", "space_group": "R-3c", "property": "point defect", "of": {"defect": "C on O's site", "site": ["O", "36f", 0.0548, 0.2143, 0.2009]}, "method": {"name": "r²SCAN supercell at one k-point, searched from several starting structures in PBEsol, relaxed in VASP, given its energies by single points in our DFT code, corrected for its size, and set against HSE06's band edges", "program": "VASP 6.6.1 for the supercells' structures, with our DFT code for their energies, our DFT code for the band edges and the permittivity, and pydefect 0.10.1 for the correction", "known_error": "Twenty-four acceptors' levels were 0.26 eV from measured ones on average, and mostly too deep; formation energies were 0.5 eV off for Schottky and Frenkel pairs, nearly all in halides, and a like calculation of neutral oxygen vacancies was 0.8 eV off. All those tests but the oxygen vacancies' had VASP's energies for the supercells, and not our DFT code's. The cells weren't relaxed again in our DFT code, which would usually change the energies only slightly. A capture's relaxation and emission peak are more sensitive to that."}, "notes": ["The remaining notes are on the crystal's structure and ground state.", "The gap in r²SCAN is typically 20 to 30% too narrow, by our tests."], "values": {"host_band_gap_eV": 6.33, "stable_charges": [4, 2, 0, -1, -2], "further_charges_may_be_stable": true, "transition_levels": [{"charges": "+4/+2", "above_valence_band_eV": 1.51, "below_conduction_band_eV": 4.82}, {"charges": "+2/0", "above_valence_band_eV": 2.65, "below_conduction_band_eV": 3.67}, {"charges": "0/-1", "above_valence_band_eV": 3.99, "below_conduction_band_eV": 2.34}, {"charges": "-1/-2", "above_valence_band_eV": 4.67, "below_conduction_band_eV": 1.66}], "formation_energy_with_fermi_level_at_valence_band_top_eV": {"+4": -3.83, "+3": -1.89, "+2": null, "+1": 2.46, "0": 4.48, "-1": 8.47, "-2": 13.13}, "formation_energy_with_fermi_level_in_mid_gap_eV": 4.48, "growth_for_these_energies": {"favours_the_defect": "most", "chemical_potentials_from_elements_at_0_K_eV": {"C": 0.0, "O": -3.65}, "in_equilibrium_with": ["elemental C", "solid Rb₂Zr(PO₄)₂ from OQMD", "solid ZrO₂ from the Materials Project", "solid RbP₇ (structure by analogy)"]}, "unpaired_electrons": {"+4": 0, "+2": null, "0": 2, "-1": 1, "-2": 0}}, "structure": {"cell": {"a": 8.707, "c": 24.529}, "sites": [["Rb", "6b", 0, 0, 0], ["Zr", "12c", 0, 0, 0.1511], ["P", "18e", 0.2848, 0, 0.25], ["O", "36f", 0.0262, 0.2017, 0.9004], ["O", "36f", 0.0548, 0.2143, 0.2009]], "relaxed_in": "r²SCAN", "starting_structure": "a calculated one from the Materials Cloud three-dimensional crystals database, as copied in the data set Massive Atomic Diversity"}, "ground_state": {"method": "r²SCAN", "program": "our DFT code", "energy_above_hull_meV_per_atom": 0, "magnetic_order": "none"}, "notes_on_the_results": {"notes": ["Charges from +4 to −2 were calculated, in a supercell of 108 atoms whose images lie 9.6 Å apart. There, at one mean-value k-point, away from Γ, VASP relaxed 24 defect structures with PBEsol, and then, with r²SCAN, the best at each charge that the defect held. A relaxation stops, often at its first step in the second functional, once it is predicted to gain under 4 meV more in the first or 8 meV in the second, and that gain is counted. One that runs out of steps may have up to 50 meV left. The size correction (after Kumagai and Oba) uses a static permittivity of 9.5 to 9.7 by axis. Of two sites it is on the one that is lowest at a charge of −2, by 0.16 eV in PBEsol. Its other charges were started only there, and on another site its levels may differ.", "Aligned by the mean electrostatic potential, HSE06's valence-band top lies 0.81 eV below r²SCAN's, and its conduction-band bottom 0.38 eV above r²SCAN's, whose gap is 5.13 eV with the supercell's settings. Unless it is said below, a deep level stays put while those edges move, so its depth changes by that edge's shift.", "The formation energies and levels are from single points in our DFT code with r²SCAN, at the same k-point, on the structures that VASP relaxed: the perfect cell's and the defect's at charges of +4, +3, +2, +1, 0, −1 and −2. The elements' energies are our DFT code's too, as the chemical potentials are. The structures, the spins, the orbitals that decide which states count and the relaxation that follows a capture are VASP's. So are r²SCAN's own gap and band edges above, and the energy by which the perfect crystal traps a carrier, which therefore compares only roughly with the energies here.", "The level (+4/+2) takes more than one electron at once (negative U), and there the charge +3 lies 0.44 eV higher. The level (+2/0) takes more than one electron at once (negative U), and there the charge +1 lies 0.63 eV higher.", "At a charge of −2, it has 1 P at 1.61 Å and 1 Zr at 1.98 Å, where O had 1 P at 1.53 Å and 1 Zr at 2.08 Å, and lies 0.3 Å off the site. At a charge of −1, with one unpaired electron and 72% of the atoms' spin on one C, it has 1 P at 1.67 Å and 1 Zr at 2.09 Å, where O had 1 P at 1.53 Å and 1 Zr at 2.08 Å. At a charge of 0, with two unpaired electrons and 75% of the atoms' spin on one C, it has 1 P at 1.71 Å and 1 Zr at 2.21 Å, where O had 1 P at 1.53 Å and 1 Zr at 2.08 Å. At a charge of +2, it has 1 O at 1.13 Å, where O had 1 P at 1.53 Å and 1 Zr at 2.08 Å (of which 1 Zr is now 2.56 Å away and 1 P is now 3.07 Å away), and lies 0.6 Å off the site, and one P atom has moved 1.9 Å away from the defect's site. At a charge of +4, it has 2 O at 1.20 to 1.41 Å, where O had 1 P at 1.53 Å and 1 Zr at 2.08 Å (of which 1 Zr is now 3.34 Å away and 1 P is now 1.86 Å away), and lies 1.5 Å off the site, and one O atom has moved 1.6 Å off its site.", "O₂ is taken as no richer than at 1000 K and 1 bar, and all else is at 0 K. With the Fermi level near enough to the valence-band top its energy is below zero, so it would form until it had pushed the Fermi level back.", "The size correction reaches 2.6 eV, so the energy at a charge of +4 is less sure. No charge more positive than +4 was calculated, though it may reach one, so a level may be missing, and the formation energy too high. Each charge's spin was chosen at a k-point that splits degenerate levels, and in PBEsol unless another came close there, so a higher one may be the true one. Only the nearest neighbours are listed, so longer bonds may be left out. HSE06 often makes so wide a gap too narrow, by a few tenths of an eV or, in the widest, by over 2 eV, so levels may lie further from one edge or both than is given, and one just inside the true gap may be missed. The edges' error also passes into the formation energies of charged states, and of those with a shallow or localised carrier.", "With two or more holes, this defect may have a lower structure than the search found, since the atoms around it can then bond or move in more ways than were tried. So the values that this is likeliest to change aren't given, and the others are for the structures that were found."]}, "run_times": {"this_property": ["Our DFT code, r²SCAN single point (36 atoms, 25 k-points): 17 s on 4 vCPUs (Intel Xeon).", "Our DFT code, HSE06 single point with band energies (36 atoms, 16 k-points, bands at 2 k-points): 89 s on 16 vCPUs (AMD EPYC).", "Our DFT code, r²SCAN single point with band energies (36 atoms, 50 k-points, bands at 4 k-points): 13 s on 16 vCPUs (Intel Xeon).", "Our DFT code, r²SCAN DFPT Γ-point phonons, permittivity and Born charges with their ground state (36 atoms, 25 k-points, further k-points of its own for the field's response): 81 s on 16 vCPUs (AMD EPYC).", "pydefect, finite-size charge corrections, 28 runs: 2 to 4 s each on 4 vCPUs, summing to 78 s.", "Our DFT code, r²SCAN single point, 8 runs (108 atoms, 1 k-point): from 67 s (charged cell) to 3.5 min (spin-polarised, charged cell) on 4 vCPUs (Intel Xeon), summing to 18 min.", "Its runs, timed or not, include those on the perfect crystal, and any on an element, but not those behind its hull of competing phases."]}}